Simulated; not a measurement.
{"formula": "SrLa2HfO6", "space_group": "R3", "property": "Seebeck coefficient against doping and temperature", "of": {"carriers": "electrons"}, "method": {"name": "Boltzmann equation at a constant relaxation time, on HSE06's bands with spin–orbit coupling, as our own script fitted them to its levels and r²SCAN's", "program": "The DFT code and BoltzTraP2 26.3.1", "known_error": "In our only tests with gaps over 1 eV in r²SCAN, on three oxides and TiCoSb, whose gaps reach 2.2 eV, it fell short of all 14 measured coefficients, typically by a third."}, "notes": ["BoltzTraP2 interpolated the bands from 210 k-points that symmetry leaves distinct, and misses further points near the edges by about 2 meV.", "Each mass is that of one parabolic band with as many electrons and the same conductivity or Seebeck coefficient.", "The values without an axis are for grains of all orientations side by side.", "While one sign of carrier conducts, the coefficient depends on how the relaxation time changes with energy, and not on its length. The second set of values has scattering in proportion to the density of states, which in doped crystals missed measurements by more, nearly always falling short, and sometimes had the wrong sign.", "Doping only moves the Fermi level in the static crystal's bands, which is crude at 10²¹ per cm³. Phonon drag and polarons are left out, and whether the crystal can be so doped or so heated isn't calculated.", "The remaining notes are on the crystal's structure and ground state.", "The gap in r²SCAN is typically 20 to 30% too narrow, by our tests."], "values": {"net_doping_per_cm3": [1e+18, 1e+19, 1e+20, 1e+21], "seebeck_coefficient_microvolt_per_K": {"300 K": [-412, -222, -76, -40], "600 K": [-508, -312, -138, -73], "900 K": [-581, -385, -204, -108]}, "seebeck_coefficient_with_scattering_by_density_of_states_microvolt_per_K": {"300 K": [-361, -173, -44, 63], "600 K": [-449, -254, -82, 50], "900 K": [-507, -310, -125, 22]}, "seebeck_coefficient_by_axis_microvolt_per_K": {"a": {"300 K": [-411, -220, -72, -35], "600 K": [-501, -305, -128, -71], "900 K": [-570, -374, -193, -113]}, "c": {"300 K": [-414, -224, -81, -43], "600 K": [-516, -321, -149, -74], "900 K": [-592, -396, -215, -105]}}, "conductivity_over_relaxation_time_1e18_per_ohm_m_s": {"300 K": [0.052, 0.51, 4.7, 23], "600 K": [0.047, 0.46, 4.2, 20], "900 K": [0.037, 0.37, 3.3, 17]}, "conductivity_over_relaxation_time_by_axis_1e18_per_ohm_m_s": {"a": {"300 K": [0.042, 0.42, 3.7, 13], "600 K": [0.037, 0.37, 3.2, 12], "900 K": [0.028, 0.28, 2.4, 11]}, "c": {"300 K": [0.07, 0.69, 6.6, 43], "600 K": [0.066, 0.66, 6.2, 36], "900 K": [0.055, 0.55, 5.1, 29]}}, "fermi_level_above_the_conduction_band_bottom_eV": {"300 K": [-0.06, 0.01, 0.13, 0.41], "600 K": [-0.18, -0.05, 0.11, 0.37], "900 K": [-0.33, -0.15, 0.05, 0.31]}, "conductivity_mass_in_electron_masses": {"300 K": [0.55, 0.55, 0.6, 1.2], "600 K": [0.6, 0.61, 0.67, 1.4], "900 K": [0.75, 0.76, 0.85, 1.6]}, "seebeck_mass_in_electron_masses": {"300 K": [0.53, 0.54, 0.57, 1.3], "600 K": [0.56, 0.56, 0.59, 1.3], "900 K": [0.66, 0.66, 0.72, 1.3]}, "highest_power_factor_over_relaxation_time_1e10_W_per_m_K2_s": {"300 K": 3.6, "600 K": 11, "900 K": 20}, "doping_at_that_power_factor_per_cm3": {"300 K": 1e+21, "600 K": 1e+21, "900 K": 1e+21}, "seebeck_coefficient_at_that_power_factor_microvolt_per_K": {"300 K": -40, "600 K": -73, "900 K": -108}, "with_a_coefficient_of_at_least_100_microvolt_per_K": {"highest_power_factor_over_relaxation_time_1e10_W_per_m_K2_s": {"300 K": 3.0, "600 K": 8.1}, "doping_at_that_power_factor_per_cm3": {"300 K": 4e+19, "600 K": 1e+20}, "seebeck_coefficient_at_that_power_factor_microvolt_per_K": {"300 K": -125, "600 K": -140}}, "gap_of_these_bands_eV": 5.66}, "structure": {"cell": {"a": 6.019, "c": 15.192}, "sites": [["Sr", "3a", 0, 0, 0], ["La", "3a", 0, 0, 0.228], ["La", "3a", 0, 0, 0.7294], ["Hf", "3a", 0, 0, 0.5098], ["O", "9b", 0.0538, 0.3409, 0.1129], ["O", "9b", 0.0648, 0.6626, 0.2699]], "relaxed_in": "r²SCAN", "starting_structure": "a calculated one from the Alexandria database"}, "ground_state": {"method": "r²SCAN", "program": "dft", "energy_above_hull_meV_per_atom": 75, "magnetic_order": "none"}, "notes_on_the_results": {"notes": ["The bands are r²SCAN's, corrected by a fit to HSE06's own levels at 59 k-points. Near the edges the fit misses a point that is left out of it by about 8 meV, on average.", "The bands have a gap of 5.66 eV, against a gap of 4.71 eV in r²SCAN with spin–orbit coupling. HSE06 places f bands only roughly, so these results would be unreliable if the narrow f bands of La lay near a band edge, which this calculation doesn't tell.", "Within 0.3 eV of their bottom, the conduction bands have minima at Γ (one valley).", "The highest power factor is sought among the dopings of 10¹⁷ to 10²¹ per cm³ that give the coefficient the carriers' own sign, and leave the Fermi level within 0.5 eV of the gap. At 300, 600 and 900 K it is still rising at one of those limits. At 300 and 600 K its coefficient is under 100 μV/K in size, so the carriers' own conduction of heat would leave a poor thermoelectric."]}, "run_times": {"this_property": ["r²SCAN+SOC single point with band energies, 6 runs (10 atoms, 4×4×4 k-mesh): from 12 s (bands at 15 k-points) to 33 s (bands at 93 k-points) on 16 vCPUs (Intel Xeon), summing to 2.2 min.", "r²SCAN+SOC single point with band energies (10 atoms, 4×4×4 k-mesh, bands at 4 k-points): 56 s on 4 vCPUs (Intel Xeon).", "Gaussian-process model of a hybrid's correction to the bands, 4 runs: 3 to 9 s each on 4 vCPUs (Intel Xeon), summing to 22 s.", "HSE06+SOC single point with band energies, 3 runs (10 atoms, 3×3×3 k-mesh, light settings): from 3.1 min (bands at 16 k-points) to 5.8 min (bands at 21 k-points) on 16 vCPUs (Intel Xeon), summing to 13 min.", "BoltzTraP2, band interpolation and Boltzmann transport (10 atoms, 24 bands, 210 irreducible k-points): 12 s on 4 vCPUs (Intel Xeon).", "BoltzTraP2, band interpolation and search for valleys (10 atoms, 24 bands, 210 irreducible k-points): 6 s on 4 vCPUs (Intel Xeon).", "Together these used 4.3 vCPU-hours."]}}